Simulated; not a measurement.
{"material": "amorphous In₃₆Zn₃₅Ge₂₉ oxide", "family": "amorphous oxide semiconductors", "design": {"base": "Zn", "second": "In", "second_percent": 36, "third": "Ge", "third_percent": 29, "fourth": null, "fourth_percent": 0}, "nominal_atomic_percent": {"Ge": 11.74, "In": 14.57, "O": 59.51, "Zn": 14.17}, "method": "The learned potential PET-MAD-S 1.6 cooled 6 melts of about 99 atoms (starting temperature 3500 to 3900 K) at 76 to 86 K/ps, with its pressure corrected to DFT's, to 45% of their starting temperature, and then to 300 K in a few ps. r²SCAN+rVV10 then relaxed each glass's atoms and volume at 0 K. Springs kept the hot anions from pairing. So fast a quench leaves more disorder than a real glass has, and the composition may really crystallise or unmix. VASP then calculated the cells in r²SCAN+rVV10 at one k-point, without spin. A cell counts as relaxed if no force is over 0.15 eV/Å. A learned potential proposes how the ions follow a strain or a field, and directions in which it slides are pinned. That can leave one cell's modulus a fifth too high. The moduli are Voigt's averages, an upper bound. Neighbours are counted within 1.32 times the cation's usual distance to its three nearest anions, and their means are over the cations. The mean bond length averages each kind of bond's median. The formation energy is from the elements' crystals and molecules, whose runs had their own cutoff and k-meshes, with no correction. The electrons' responses are plain r²SCAN's. ε∞ is from our DFT code, by perturbation theory on a 3×3×3 mesh, with the cells as VASP had relaxed them. The ions' part of κ is VASP's, with Born charges from a finite field at one k-point. The spectrum is VASP's, of independent electrons on a 3×3×3 mesh, with the empty bands raised by HSE06's shift. Tauc's line is fitted where α is 30,000 to 200,000 per cm, and no gap is given where it ends well below the cells' lowest transitions. The index is at 633 nm, from our DFT code's ε∞, with that spectrum's dispersion.", "check_against_measurements": {"summary": "Against measurements on dense films and bulk glasses of oxides and oxynitrides, this method's mean error, and its root-mean-square error in a change, were: density 1% low and 5% (45 cases); Young's modulus 18% low and 21% (29 cases); index 1% high and 3% (34 cases); dielectric constant κ 3% low and 37% (76 cases); Tauc gap 13% low and 23% (31 cases, and 1 with no value). Over amorphous materials of all sorts, they were 1% high and 2% for 50 bond lengths, and 1% high and 13% for 53 coordination numbers. No formation energy or thermal conductivity was compared. Those cases had ε∞ from VASP's finite field at one k-point, so the index and κ with our DFT code's ε∞ haven't been compared with measurements.", "properties": {"density": {"bar": "met", "least_change_taken_as_resolved": "12%"}, "Young's modulus": {"bar": "missed, with an error in a change of 21% (23% among films), against a bar of 11% and 64% for predicting no change", "least_change_taken_as_resolved": "26%"}, "refractive index": {"bar": "missed, with an error in a change of 4.1% among films, against a bar of 3.5% and 19% for predicting no change", "least_change_taken_as_resolved": "7%"}, "dielectric constant κ": {"bar": "missed, with an error in a change of 37% (45% among films), against a bar of 15% and 90% for predicting no change", "least_change_taken_as_resolved": "57%"}, "mean bond length": {"bar": "missed, with an error in a change of 2.7% among films, against a bar of 2% and 22% for predicting no change", "least_change_taken_as_resolved": "4%"}, "mean coordination number": {"bar": "missed, with an error in a change of 13% (15% among films), against a bar of 10% and 69% for predicting no change", "least_change_taken_as_resolved": "17%"}}}, "density_g_per_cm3": {"mean": 5.807, "standard_error": 0.043, "cells": 6}, "youngs_modulus_gpa": {"mean": 97.678, "standard_error": 4.086, "cells": 6}, "refractive_index": {"mean": 2.025, "standard_error": 0.01, "cells": 4}, "static_dielectric_constant": {"mean": 13.309, "standard_error": 0.412, "cells": 4}, "mean_coordination": {"mean": 4.904, "standard_error": 0.041, "cells": 6}, "mean_bond_length_angstrom": {"mean": 2.016, "standard_error": 0.003, "cells": 6}, "formation_energy_ev_per_atom": {"mean": -1.723, "standard_error": 0.004, "cells": 6}, "reuss_lower_bound_on_youngs_modulus_gpa": 91.329, "neighbours": {"Ge": {"O": {"number": 4.286, "median_distance_angstrom": 1.774}}, "In": {"O": {"number": 5.837, "median_distance_angstrom": 2.17}}, "O": {"Ge": {"number": 0.85, "median_distance_angstrom": 1.774}, "In": {"number": 1.422, "median_distance_angstrom": 2.17}, "Zn": {"number": 1.062, "median_distance_angstrom": 2.002}}, "Zn": {"O": {"number": 4.464, "median_distance_angstrom": 2.002}}}, "notes_on_the_results": {"remarks": ["HSE06's highest filled and lowest empty levels at Γ, which may be a defect's, lie 2.87, 2.84, 2.80, 2.71 eV apart in the cells. It puts the six levels on each side of the gap 1.23 eV further apart, on average, than r²SCAN does.", "No Tauc gap is given, since the fitted line ends below the cells' lowest transitions.", "The cells' own indices are 2.006, 2.050, 2.034, 2.011, and those cells' mean density is 5.796 g/cm³."]}, "run_times": ["r²SCAN response to a field in our DFT code, 4 runs (96 to 101 atoms): 26 to 28 s each on one H100."]}